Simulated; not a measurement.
{"formula": "CaBePF", "space_group": "P4/nmm", "property": "band gap", "method": {"name": "HSE06, without phonons or spin–orbit coupling, but for the values that name the coupling", "program": "dft", "known_error": "In our tests on 150 semiconductors to which it gave 1 to 4 eV, HSE06 missed the measured gap by 0.3 eV on average, and was up to about 1 eV too narrow in ionic ones."}, "structure": {"origin_choice": 2, "cell": {"a": 3.708, "c": 8.479}, "sites": [["Ca", "2c", 0.25, 0.25, 0.3395], ["Be", "2a", 0.75, 0.25, 0], ["P", "2c", 0.25, 0.25, 0.8508], ["F", "2b", 0.75, 0.25, 0.5]], "relaxed_in": "r²SCAN", "starting_structure": "a calculated one from the Alexandria database"}, "values": {"band_gap_eV": 2.04, "gap_type": "direct", "valence_top_at": "Γ", "conduction_bottom_at": "Γ", "least_direct_gap_eV": 2.04, "band_gap_with_spin_orbit_eV": 2.02}, "ground_state": {"method": "r²SCAN", "program": "dft", "energy_above_hull_meV_per_atom": 0, "band_gap_eV": 1.71, "magnetic_order": "none"}, "notes_on_the_results": {"notes": ["The gap with spin–orbit coupling is HSE06's, less the 0.02 eV that the coupling takes from the gap in r²SCAN on this structure."]}, "run_times": {"this_property": ["HSE06 single point (8 atoms, 72 k-points): 3 s on 16 vCPUs (AMD EPYC).", "r²SCAN+SOC single point with band energies (8 atoms, 72 k-points, with a search for the band edges over many further k-points): 4 s on 16 vCPUs (AMD EPYC).", "Together these used 1.9 vCPU-minutes.", "Of these, the runs added for a study of the band edges with spin–orbit coupling (methods run: r²SCAN+SOC) used 64 vCPU-seconds.", "A calculation may also rest on runs that weren't added for it."]}}